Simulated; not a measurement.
{"formula": "BaPb2Ti2O7", "space_group": "R32", "property": "orbital make-up of the electronic states", "method": {"name": "r²SCAN, with Löwdin's projections of the states", "program": "our DFT code", "known_error": "In our tests on 61 crystals, our DFT code and VASP agreed within 0.05 eV on a centre and 1 point on a share nine times in ten, but another choice of orbitals often changes a share by 10 to 60% of itself, and typically moves a centre by 0.1 eV, or by 0.3 for an early metal's d and 0.7 for a metal's p."}, "notes": ["Our DFT code projects the states on free atoms' orbitals, made orthogonal by Löwdin's method, and our own script averages over energy, so counts and shares are approximate.", "A shell's centre is the mean energy of the middle 80% of its filled states, over all its element's atoms, and its marks are the means around their 10% and 90% points. Its count includes its share of the bonds, so a formally empty shell has one too.", "What a shell has below the lowest energy that is counted, as in the 2s bands of N, O and F, is left out, so its count can be short.", "Energies are from the valence-band top, and states are counted down to −12 eV, or −17 for Ba 5p and Pb 6s. A shell may have gaps between its marks, so its centre is a mean and needn't be a level. Weight in a distant band can pull a mark far out, and the centre too.", "The shares of the highest filled and the lowest empty state are means over any states that are degenerate with them. Those within 0.3 eV can differ, since a flatter band nearby can outweigh that state.", "The rest of the states lies in shells that aren't named, such as most elements' outer s, or in no orbital, as between the atoms. Most metals' empty p shells aren't projected on, so their neighbours' counts and shares take in part of that weight.", "The empty d shell of Ba is projected on for the shares, and not for the counts.", "The d shell of Ba is wide enough to take in part of the neighbours' states, so its weight in the filled states can be too high.", "These states are calculated without spin–orbit coupling, which would split Ba 5p and Pb 6p.", "The remaining notes are on the crystal's structure and ground state.", "In a wide-gap oxide of Ti, V, Nb, Ta, Mo or W, the gap in r²SCAN is typically 0 to 15% below the measured edge of absorption, by our tests.", "With spin–orbit coupling a gap in r²SCAN is usually too narrow, so it needn't be nearer the real one than the gap without."], "structure": {"cell": {"a": 5.724, "c": 24.316}, "sites": [["Ba", "3a", 0, 0, 0], ["Pb", "6c", 0, 0, 0.2138], ["Ti", "6c", 0, 0, 0.4239], ["O", "3b", 0, 0, 0.5], ["O", "18f", 0.0132, 0.3895, 0.0682]], "relaxed_in": "r²SCAN", "starting_structure": "a calculated one from the Alexandria database"}, "values": {"filled_shells": {"Ba 5p": {"electrons_per_atom": 5.9, "centre_eV": -10.46, "lower_mark_eV": -10.5, "upper_mark_eV": -10.1}, "Pb 6s": {"electrons_per_atom": 1.7, "centre_eV": -5.38, "lower_mark_eV": -6.9, "upper_mark_eV": -0.4}, "Pb 6p": {"electrons_per_atom": 1.1, "centre_eV": -2.37, "lower_mark_eV": -3.5, "upper_mark_eV": -0.5}, "Ti 3d": {"electrons_per_atom": 2.1, "centre_eV": -2.71, "lower_mark_eV": -3.9, "upper_mark_eV": -1.6}, "O 2p": {"electrons_per_atom": 4.9, "centre_eV": -2.04, "lower_mark_eV": -3.7, "upper_mark_eV": -0.8}}, "shares_within_0.3_eV_of_the_valence_band_top_percent": {"O 2p": 58, "Pb 6s": 23, "Pb 6p": 12, "Ti 3d": 2, "Ba 5d": 1, "the rest": 3}, "shares_within_0.3_eV_of_the_conduction_band_bottom_percent": {"Ti 3d": 43, "Pb 6p": 34, "O 2p": 8, "Ba 5d": 3, "Pb 6s": 2, "the rest": 10}, "shares_of_the_highest_filled_state_percent": {"O 2p": 57, "Pb 6s": 27, "Pb 6p": 12, "Ti 3d": 1, "the rest": 3}, "shares_of_the_lowest_empty_state_percent": {"Pb 6p": 60, "O 2p": 9, "Ti 3d": 8, "Ba 5d": 5, "the rest": 17}}, "ground_state": {"method": "r²SCAN", "program": "our DFT code", "energy_above_hull_meV_per_atom": 74, "magnetic_order": "none"}, "notes_on_the_results": {"notes": ["The highest energy at which Ba 5p holds most of the states is −10.43 eV, and the next band begins 3.50 eV above that."]}, "run_times": {"this_property": ["Our DFT code, r²SCAN single point with density of states, 2 runs (12 atoms, 5×5×5 k-mesh, 12×12×12 k-mesh for the density of states): 17 to 78 s each on 16 vCPUs.", "Of these, the runs added for the analysis of the shells (methods run: r²SCAN) used 4.5 vCPU-minutes.", "Of these, the runs added for the analysis of the band edges (methods run: r²SCAN) used 21 vCPU-minutes.", "A calculation may also rest on runs that weren't added for it."]}}